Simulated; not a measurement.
{"formula": "BaNdGaO4", "space_group": "P2_12_12_1", "property": "point defect", "of": {"defect": "O vacancy", "site": ["O", "4a", 0.2436, 0.4469, 0.3036]}, "method": {"name": "DD-RSH-CAM supercell at one k-point, with the atoms held where r²SCAN left them after a search in PBEsol, and corrected for its size", "program": "VASP 6.6.1, with our DFT code for the band gap and the permittivities, and pydefect 0.10.1 for the correction", "known_error": "Seven anion vacancies' levels were 0.2 eV from measured ones on average."}, "notes": ["VASP then ran DD-RSH-CAM on seven of the defect's structures and on the perfect cell, with the atoms held. Those are the states that were stable in r²SCAN or might become so, and the hybrid hasn't tested any other charge. The valence-band top is the perfect cell's highest level, moved by r²SCAN's step from its k-point to the true top, and the gap of 6.7 eV is DD-RSH-CAM's by our DFT code. The 4f electrons of Nd are held in the core, so any band edge, level or trapping that they would bring is left out. DD-RSH-CAM's share of exact exchange falls from 100% at short range to 25% at long range, which is the inverse of the crystal's electronic permittivity, and is half way between at 0.3 Å.", "A charge more negative than −2 would be unusual for this defect, and isn't counted.", "In our tests on nine oxides of Zn, Cd or main-group metals, DD-RSH-CAM's gap was always wider than the measured one, by 0.7 eV on average. So this gap may be too wide, and levels may lie nearer one edge or both than is given.", "The remaining notes are on the crystal's structure and ground state.", "Nd is calculated as trivalent, with its 4f electrons held in the core, so their moment and levels are left out. Its PAW file is pslibrary's, regenerated with an added f projector that was set by agreement with VASP.", "The gap in r²SCAN is usually too narrow, but the 4f levels that are left out, above all Pr's and Tb's, can really lie inside a wide gap, and make the real one narrower still."], "caution": "Some of these results are doubtful; see the notes after them.", "structure": {"cell": {"a": 5.861, "b": 7.113, "c": 9.942}, "sites": [["Ba", "4a", 0.0058, 0.0797, 0.4211], ["Nd", "4a", 0.0136, 0.2476, 0.7996], ["Ga", "4a", 0.0134, 0.5347, 0.4172], ["O", "4a", 0.0009, 0.9017, 0.9227], ["O", "4a", 0.1648, 0.7504, 0.4707], ["O", "4a", 0.2436, 0.4469, 0.3036], ["O", "4a", 0.2445, 0.9859, 0.183]], "relaxed_in": "r²SCAN", "starting_structure": "a measured one from the Crystallography Open Database"}, "values": {"host_band_gap_eV": 6.75, "stable_charges": [2, 0], "further_charges_may_be_stable": true, "transition_levels": [{"charges": "+2/0", "above_valence_band_eV": 4.37, "below_conduction_band_eV": 2.38}]}, "ground_state": {"method": "r²SCAN", "program": "our DFT code", "energy_above_hull_meV_per_atom": 0, "magnetic_order_without_4f_moments": "none"}, "notes_on_the_results": {"notes": ["Charges from +2 to −4 were calculated, in a supercell of 112 atoms whose images lie 12.2 Å apart. There, at one mean-value k-point, away from Γ, VASP relaxed 15 defect structures with PBEsol, and then, with r²SCAN, the best at each charge that the defect held. A relaxation stops, often at its first step in the second functional, once it is predicted to gain under 4 meV more in the first or 8 meV in the second, and that gain is counted. One that runs out of steps may have up to 50 meV left. The size correction (after Kumagai and Oba) uses a static permittivity of 17.2 to 19.2 by axis. Of three sites it is on the one that is lowest at a charge of +2, by 0.28 and 0.42 eV in PBEsol. Its other charges were started only there, and on another site its levels may differ. Of the four sites that O has, only three were calculated.", "The study in r²SCAN has these doubts. At a charge of −2, but for the move of the conduction-band bottom to HSE06's, electrons are bound hardly more deeply than in the perfect crystal, if at all, and may lie on the host. So that charge isn't counted. At a charge of −4, but for the move of the conduction-band bottom to HSE06's, electrons are bound hardly more deeply than in the perfect crystal, if at all, and may lie on the host. So that charge isn't counted. Whether a charge more negative than 0 is stable isn't known, since that turns on an energy that this method can't give. The hybrid ran only on its structures, so a level beside a charge of −2 and −4 isn't settled here either.", "As the Fermi level rises through the gap, the defect's charge seems to go from +2 to 0, then −4. (+2/0) lies 4.37 eV above the valence-band top and 2.38 eV below the conduction-band bottom. It takes more than one electron at once (negative U), and there the charge +1 lies 0.40 eV higher. (0/−4) isn't settled, and came out 5.61 eV above the valence-band top and 1.14 eV below the conduction-band bottom. It takes more than one electron at once (negative U), and there the charge −1 lies 0.10 eV higher, −2 lies 0.10 eV higher and −3 lies 0.57 eV higher.", "Counting from the valence-band top, the study from r²SCAN's energies, in HSE06's gap of 5.5 eV, has (+2/0) at 3.19 eV; (0/−2) at 4.54 eV; (−2/−4) at 4.54 eV. That puts (+2/0) 2.28 eV, (0/−2) 0.93 eV and (−2/−4) 0.93 eV below HSE06's conduction-band bottom. Not all of that study's levels are settled.", "At a charge of +2, its nearest Ga (at first 1.87 Å away) moves about 0.55 Å outwards. At a charge of 0, its nearest Ga (at first 1.87 Å away) moves about 0.4 Å inwards. At a charge of −4, its nearest Ga (at first 1.87 Å away) moves about 0.45 Å inwards.", "At a charge of +2, DD-RSH-CAM leaves a force of 0.9 eV/Å, net of any in the perfect cell, on an atom, so that state might gain up to some tenths of an eV by relaxing.", "At a charge of −4 the defect has more electrons than its kind usually holds. The extra electrons may be trapped on the host's atoms beside it, and no run shows whether they would be lower if trapped far away."]}, "run_times": {"this_property": ["Our DFT code, r²SCAN DFPT permittivity and Born charges with their ground state (28 atoms, 24 k-points, 96-point k-mesh for the field's response in a reduced basis): 2.1 min on 16 vCPUs (AMD EPYC).", "Our DFT code, RPA@r²SCAN dielectric matrix at one q-point with its ground state (28 atoms, 2 k-points, 1,729 empty bands, 150 eV screening cutoff): 2.1 min on 16 vCPUs (Intel Xeon).", "Our DFT code, DD-RSH-CAM single point (28 atoms, 18 k-points): 97 s on 16 vCPUs (AMD EPYC).", "Our DFT code, DD-RSH-CAM's screened stand-in single point with band energies (28 atoms, 18 k-points, bands at 2 k-points): 2.5 min on 16 vCPUs (AMD EPYC).", "Our DFT code, r²SCAN single point (28 atoms, 24 k-points): 18 s on 4 vCPUs (AMD EPYC).", "Our DFT code, HSE06 single point with band energies (28 atoms, 18 k-points, bands at 2 k-points): 4.8 min on 16 vCPUs (Intel Xeon).", "Our DFT code, r²SCAN single point with band energies (28 atoms, 60 k-points, bands at 4 k-points): 39 s on 4 vCPUs (AMD EPYC).", "Our DFT code, r²SCAN DFPT Γ-point phonons, permittivity and Born charges with their ground state (28 atoms, 24 k-points, 96-point k-mesh for the field's response in a reduced basis): 17 min on 16 vCPUs (AMD EPYC).", "pydefect, finite-size charge corrections, 26 runs: 2 to 5 s each on 4 vCPUs, summing to 65 s.", "Its runs, timed or not, include those on the perfect crystal, and the semilocal search for the defect's structures."]}}